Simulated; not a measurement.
{"formula": "Bi4Te3", "space_group": "R-3m", "property": "band gap", "method": {"name": "HSE06, without phonons or spin–orbit coupling, but for the values that name the coupling", "program": "dft", "known_error": "In our tests HSE06 closed several narrow gaps, of up to 0.3 eV, and an optical one of 0.75 eV. A zero can also be false where the real crystal has a lower symmetry."}, "notes": ["The calculation keeps the crystal's symmetry, so it could miss a gap that needs orbitals or charges to order, or atoms to pair."], "caution": "The crystal's structure or ground state is in some doubt; see the notes after the results.", "values": {"band_gap_eV": 0.0, "band_gap_with_spin_orbit_eV": 0.0}, "structure": {"cell": {"a": 4.449, "c": 42.438}, "sites": [["Bi", "6c", 0, 0, 0.1472], ["Bi", "6c", 0, 0, 0.2863], ["Te", "3a", 0, 0, 0], ["Te", "6c", 0, 0, 0.4205]], "relaxed_in": "r²SCAN+rVV10", "starting_structure": "a measured one from the Crystallography Open Database"}, "ground_state": {"method": "r²SCAN+rVV10", "program": "dft", "energy_above_hull_meV_per_atom": 0, "band_gap_eV": 0.0, "band_gap_with_spin_orbit_eV": 0.0, "magnetic_order": "none"}, "notes_on_the_results": {"notes": ["The bands touch, cross or nearly do, so any gap is under 0.05 eV.", "The band edges aren't followed once the gap has closed, so how far the bands overlap or have crossed is unknown.", "When HSE06 is made self-consistent with spin–orbit coupling, any gap is still under 0.05 eV.", "The remaining notes are on the crystal's structure and ground state.", "The ground state's bands, in r²SCAN+rVV10, touch or overlap only slightly, and that functional can close a real gap."]}, "run_times": {"this_property": ["HSE06 single point with band energies (7 atoms, 100 k-points, bands at 11 k-points): 2.2 min on 16 vCPUs (AMD EPYC).", "HSE06+SOC single point with band energies (7 atoms, 100 k-points, bands at 4 k-points): 3.6 min on 32 vCPUs (AMD EPYC).", "Together these used 2.5 vCPU-hours."]}}